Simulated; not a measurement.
{"formula": "ZnGa3Al4", "space_group": "Imm2", "property": "plasma frequency and Fermi velocity", "method": {"name": "r²SCAN", "program": "The DFT code and BoltzTraP2 26.3.1", "known_error": "In our tests on 28 metals, its plasma frequencies missed the measured ones by 13% in the median and were mostly too high, most of all in the magnets Fe and FeSn, at 1.7 and 2.6 times the measured."}, "notes": ["BoltzTraP2 interpolated the bands from 1763 irreducible k-points. The sums over the Fermi surface are at 300 K, without spin–orbit coupling. The plasma frequency is Drude's, unscreened. All electrons are taken to have one mean free path λ, which isn't calculated. Correlations that make electrons heavier are left out."], "structure": {"cell": {"a": 5.535, "b": 8.554, "c": 5.771}, "sites": [["Zn", "2a", 0, 0, 0], ["Ga", "2b", 0, 0.5, 0.4942], ["Ga", "4d", 0, 0.2044, 0.6692], ["Al", "4c", 0.2515, 0, 0.3937], ["Al", "4d", 0, 0.2811, 0.1681]], "relaxed_in": "r²SCAN", "starting_structure": "a calculated one from the Alexandria database"}, "values": {"plasma_frequency_eV": 8.46, "rms_fermi_velocity_1e5_m_per_s": 12.3, "resistivity_times_mean_free_path_1e-16_ohm_m2": 9.02, "lowest_plasma_frequency_eV": 7.91, "highest_plasma_frequency_eV": 8.78, "resistivity_times_mean_free_path_along_best_axis_1e-16_ohm_m2": 8.22, "resistivity_times_mean_free_path_along_worst_axis_1e-16_ohm_m2": 10.2}, "ground_state": {"method": "r²SCAN", "program": "dft", "energy_above_hull_meV_per_atom": 103, "magnetic_order": "none"}, "notes_on_the_results": {"notes": ["The plasma frequency is 8.78 eV along a, 8.67 along b and 7.91 along c, with a root mean square of 8.46. On their own k-mesh, these sums have 0.31 states per eV and atom at the Fermi level.", "The resistivity times λ is 8.22 × 10⁻¹⁶ Ω m² along a, 8.85 along b and 10.2 along c, with a harmonic mean of 9.02."]}, "run_times": {"this_property": ["r²SCAN single point with band energies (8 atoms, 7×7×7 k-mesh, bands at 102 k-points): 23 s on 4 vCPUs (Intel Xeon).", "r²SCAN single point with band energies, 6 runs (8 atoms, 7×7×7 k-mesh): from 5 s (bands at 254 k-points) to 48 s (bands at 1,763 k-points) on 16 vCPUs, summing to 1.7 min.", "BoltzTraP2, band interpolation and Boltzmann transport, 4 runs (8 atoms, 7 bands): from 13 s (102 irreducible k-points) to 23 s (1,763 irreducible k-points) on 4 vCPUs (Intel Xeon), summing to 65 s.", "Together these used 33 vCPU-minutes."]}}